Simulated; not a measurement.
{"material": "TaCr₂ on ZnO(0001)", "family": "contacts to zinc oxide and gallium oxide", "design": {"semiconductor": "ZnO", "face": "(0001)", "contact": "TaCr2"}, "name": "TaCr₂ on ZnO(0001)", "semiconductor": "ZnO", "semiconductor_face": "(0001)", "contact": "TaCr2", "contact_structure": "relaxed from COD 1527318", "contact_space_group": "P6_3/mmc", "spin": "none, so any magnetic order is left out", "terminating_element": null, "segregated_element": null, "method": "Periodic cells of alternating semiconductor and contact, each with two interfaces and its own orientation of the contact, which takes the strain. The learned potential PET-MAD chose each cell's endings and arrangement. Our DFT code then relaxed all but the semiconductor's middle in r²SCAN (PAW, 480 eV). A barrier joins r²SCAN's Fermi level to the bulk's HSE06 band edges through the electrostatic potential in that middle, with spin–orbit coupling in the valence edge. It is the named face's, and the interface energy is the mean of that face's and the opposite one's. The interface energy is against the bulk semiconductor and the strained contact, whose strain energy is the learned potential's, at the chemical potentials given, which are in the middle of any range that is left free, and against the pure element for any added atoms. That with no reservoir has each cell at the potentials that favour it least, of those that the two crystals allow. A relaxation has settled once its forces are under 0.12 eV/Å and the next step promises under 0.03 eV, or once they are under 0.35 eV/Å and two steps have gained under 0.03 eV.", "check_against_measurements": {"summary": "This method failed its comparison with measurements on such contacts. Against published electron barriers of 28 contacts on ZnO and β-Ga₂O₃, it was 0.57 eV off (root mean square), and 0.28 eV too low on average. The difference between two contacts was 0.75 eV off, which is worse than the 0.25 eV of predicting none, as it makes barriers vary with the metal far more than measured ones do. Compounds and interface energies are unchecked. That comparison came before the search was made to favour stoichiometric faces, and a rerun of most of its cases was still worse than predicting none. The calculated gaps of ZnO and β-Ga₂O₃ are only 2.50 and 4.19 eV, against a measured 3.35 (as quoted in Allen's thesis, University of Canterbury, 2008) and 4.88 (as quoted by Mock et al., Physical Review B 96, 245205, 2017), so hole barriers are probably too low. So these values are this method's, and aren't known to be a real contact's.", "properties": {}}, "notes": ["on this polar face the barrier is rough, as the potential's slope in the semiconductor's middle is followed in a straight line to the face", "every interface is clean and at 0 K; the search lets the outer 3 to 4 Å of each crystal mix, which for a reactive metal can take up most or all of the contact, as that may be only 11 Å thick", "the search is short and can miss the lowest arrangement, and the barriers have no image lowering or band bending", "the k-mesh is shifted to leave out the zone's centre, so states at a band's very edge aren't sampled; a negative barrier means that the Fermi level lies in the band, and its size is rough", "VASP supplied the band edges' small steps from the k-mesh to the true extrema, and the spin–orbit shift", "in choosing the cells, any more or less O than a stoichiometric face has was priced at whichever end of the semiconductor's range of chemical potentials favours it least", "the search could add or remove outer atoms, so the element that meets the contact needn't be the one that usually ends this face"], "caution": "Some of these results are doubtful; see the notes after them.", "electron_barrier_eV": -0.06, "hole_barrier_eV": 2.56, "hse06_band_gap_eV": 2.5, "interface_energy_J_per_m2": -2.1, "interface_energy_with_no_reservoir_J_per_m2": 0.26, "values_are": "means over the cells", "cells_without_a_result": 0, "barrier_standard_error_eV": 0.27, "barrier_standard_error_is": "from the 0.27 eV by which such a contact's cells usually scatter", "chemical_potentials_against_the_elements_eV": {"Zn": -1.64, "O": -1.64, "Ta": -0.16, "Cr": -0.08}, "cells": [{"contact_face": "(0001)", "contact_strains_percent": [1.6, 1.6], "area_angstrom2": 63.6, "formula": "Cr39O65Ta24Zn54", "electron_barrier_eV": -0.06, "hole_barrier_eV": 2.56, "interface_energy_J_per_m2": -2.1, "rough_electron_barrier_at_the_opposite_face_eV": -0.64, "k_mesh": [4, 4, 1], "largest_force_eV_per_angstrom": 0.08, "relaxation_settled": true, "thickest_mixed_layer_angstrom": 0.0, "contact_atoms": 63, "contact_atoms_over_3.6_angstrom_from_the_semiconductors": 29, "structure_from_the_learned_potential": {"lattice_angstrom": [[-1.619, 8.415, 0.0], [-6.478, -5.61, 0.0], [0.378, -3.096, 35.532]], "species": ["Cr", "Cr", "Cr", "Cr", "Cr", "Cr", "Cr", "Cr", "Cr", "Ta", "Ta", "Ta", "Cr", "Cr", "Cr", "Ta", "Ta", "Ta", "O", "O", "O", "O", "O", "O", "O", "Zn", "Zn", "Zn", "Zn", "Zn", "O", "O", "O", "O", "O", "O", "O", "Zn", "Zn", "Zn", "Zn", "Zn", "Zn", "Zn", "O", "O", "O", "O", "O", "O", "O", "Zn", "Zn", "Zn", "Zn", "Zn", "Zn", "Zn", "O", "O", "O", "O", "O", "O", "O", "Zn", "Zn", "Zn", "Zn", "Zn", "Zn", "Zn", "O", "O", "O", "O", "O", "O", "O", "Zn", "Zn", "Zn", "Zn", "Zn", "Zn", "Zn", "O", "O", "O", "O", "O", "O", "O", "Zn", "Zn", "Zn", "Zn", "Zn", "Zn", "Zn", "O", "O", "O", "O", "O", "O", "O", "Zn", "Zn", "Zn", "Zn", "Zn", "Zn", "Zn", "Zn", "O", "O", "O", "O", "O", "O", "Zn", "Zn", "Zn", "Zn", "Zn", "Zn", "O", "O", "O", "O", "O", "O", "O", "O", "O", "O", "Ta", "Ta", "Ta", "Cr", "Cr", "Cr", "Ta", "Ta", "Ta", "Cr", "Cr", "Cr", "Cr", "Cr", "Cr", "Cr", "Cr", "Cr", "Ta", "Ta", "Ta", "Cr", "Cr", "Cr", "Ta", "Ta", "Ta", "Cr", "Cr", "Cr", "Cr", "Cr", "Cr", "Cr", "Cr", "Cr", "Ta", "Ta", "Ta", "Cr", "Cr", "Cr", "Ta", "Ta", "Ta"], "cartesian_positions_angstrom": [[-5.509, -1.186, -14.464], [-7.124, 0.676, -14.432], [-3.07, -0.705, -14.413], [-2.276, 1.619, -14.408], [-3.906, 3.502, -14.396], [-3.892, -3.082, -14.388], [-1.463, 3.959, -14.4], [-6.301, 3.019, -14.39], [-0.66, -0.237, -14.382], [-4.676, 1.144, -12.84], [-6.302, -3.495, -12.761], [-3.119, 5.844, -12.75], [-4.186, -1.677, -12.392], [-7.392, 2.146, -12.372], [-2.54, 2.934, -12.331], [-6.81, -0.669, -12.225], [-2.001, 0.229, -12.138], [-5.232, 3.889, -12.104], [-5.109, -0.251, -11.311], [-3.467, 4.37, -11.209], [-0.309, 0.634, -11.199], [-1.564, 6.183, -11.186], [-2.585, -1.449, -11.177], [-4.792, -3.174, -11.138], [-0.926, 3.336, -11.085], [-3.463, 1.742, -10.204], [-6.121, 2.019, -10.167], [-6.325, -3.497, -9.899], [-2.157, 4.805, -9.854], [-3.264, -1.861, -9.4], [-3.289, 1.924, -8.259], [-4.718, -1.03, -8.235], [-4.836, 4.851, -8.22], [-6.467, 1.852, -8.281], [-1.741, -0.998, -8.182], [-1.6, 4.673, -8.088], [-6.493, -3.768, -8.067], [-6.334, -0.041, -7.624], [-1.697, 8.292, -7.611], [-4.896, 2.952, -7.608], [-1.671, 2.775, -7.474], [-3.241, 0.091, -7.459], [-4.876, -2.823, -7.375], [-3.217, 5.637, -7.34], [-4.877, -2.814, -5.461], [-6.445, 0.002, -5.64], [-3.242, 0.036, -5.523], [-4.877, 2.828, -5.638], [-0.003, -0.03, -5.625], [-1.629, 2.801, -5.539], [-3.218, 5.602, -5.436], [-6.505, -3.795, -4.89], [-1.553, 4.675, -4.887], [-4.859, -0.919, -4.881], [-6.479, 1.863, -4.923], [-1.618, -0.908, -4.879], [-3.278, 1.911, -4.885], [-4.862, 4.655, -4.868], [-6.478, -3.74, -2.929], [-1.619, 4.675, -2.929], [-4.858, -0.935, -2.929], [-6.478, 1.87, -2.929], [-1.619, -0.935, -2.929], [-3.239, 1.87, -2.929], [-4.858, 4.675, -2.929], [-4.858, -2.805, -2.296], [-6.478, 0.0, -2.296], [-3.239, 0.0, -2.296], [-4.858, 2.805, -2.296], [0.0, 0.0, -2.296], [-1.619, 2.805, -2.296], [-3.239, 5.61, -2.296], [-4.858, -2.805, -0.316], [-6.478, 0.0, -0.316], [-3.239, 0.0, -0.316], [-4.858, 2.805, -0.316], [0.0, 0.0, -0.316], [-1.619, 2.805, -0.316], [-3.239, 5.61, -0.316], [-6.478, -3.74, 0.316], [-1.619, 4.675, 0.316], [-4.858, -0.935, 0.316], [-6.478, 1.87, 0.316], [-1.619, -0.935, 0.316], [-3.239, 1.87, 0.316], [-4.858, 4.675, 0.316], [-6.478, -3.74, 2.296], [-1.619, 4.675, 2.296], [-4.858, -0.935, 2.296], [-6.478, 1.87, 2.296], [-1.619, -0.935, 2.296], [-3.239, 1.87, 2.296], [-4.858, 4.675, 2.296], [-4.858, -2.805, 2.929], [-6.478, 0.0, 2.929], [-3.239, 0.0, 2.929], [-4.858, 2.805, 2.929], [0.0, 0.0, 2.929], [-1.619, 2.805, 2.929], [-3.239, 5.61, 2.929], [-4.891, -2.805, 4.921], [-6.476, 0.008, 4.915], [-3.253, -0.006, 4.916], [-4.848, 2.793, 4.916], [0.019, 0.023, 4.92], [-1.609, 2.773, 4.92], [-3.242, 5.608, 4.955], [-6.481, -3.743, 5.618], [-1.592, 4.638, 5.464], [-4.868, -0.942, 5.528], [-6.476, 1.873, 5.524], [-1.607, -0.893, 5.463], [-3.233, 1.86, 5.529], [-4.905, 4.66, 5.467], [-3.244, 5.61, 7.722], [-1.606, 4.636, 7.478], [-4.9, 4.667, 7.486], [-1.6, -0.902, 7.48], [-4.885, -0.936, 7.518], [-6.456, 1.878, 7.512], [-3.23, 1.836, 7.518], [-6.506, 0.004, 8.091], [-4.835, 2.807, 8.102], [-3.241, -0.033, 8.104], [-4.857, -2.773, 8.234], [-1.663, 2.785, 8.242], [-1.585, 8.379, 8.221], [-6.485, -3.746, 7.622], [-3.694, -0.436, 10.092], [-4.307, 2.533, 10.091], [-2.592, 7.187, 10.128], [-4.993, 5.28, 10.137], [-5.824, -2.192, 10.102], [-6.576, 0.524, 10.09], [-1.723, 1.559, 10.104], [-7.032, 3.245, 10.098], [-2.132, 4.152, 10.122], [-6.482, -3.804, 11.068], [-3.24, 5.541, 10.972], [-4.861, 0.869, 11.044], [-2.149, -0.048, 11.295], [-5.422, 3.672, 11.298], [-7.006, -1.015, 11.293], [-4.312, -1.926, 11.625], [-2.714, 2.74, 11.622], [-7.557, 1.796, 11.618], [-6.754, -2.418, 13.322], [-5.143, -4.27, 13.322], [-1.073, 0.871, 13.322], [-4.304, 4.621, 13.296], [-3.522, 0.403, 13.312], [-1.888, -1.5, 13.294], [-1.916, 5.08, 13.293], [-5.132, 2.256, 13.312], [-5.931, -0.06, 13.31], [-4.32, -1.94, 14.74], [-7.561, 1.796, 14.739], [-2.705, 2.735, 14.741], [-7.021, -1.006, 15.221], [-2.163, -0.073, 15.222], [-5.4, 3.668, 15.222], [-6.482, -3.814, 15.73], [-3.241, 5.537, 15.729], [-4.862, 0.862, 15.733], [-5.651, -1.481, 17.212], [-0.793, -0.549, 17.218], [-4.032, 3.194, 17.22], [-3.254, -1.016, 17.212], [-6.498, 2.715, 17.217], [-1.641, 3.654, 17.217], [-4.052, -3.326, 17.208], [-7.294, 0.411, 17.22], [-2.439, 1.35, 17.223], [-6.483, -3.816, 18.688], [-3.237, 5.54, 18.706], [-4.864, 0.862, 18.713], [-7.022, -1.011, 19.219], [-2.162, -0.068, 19.221], [-5.396, 3.663, 19.209], [-4.317, -1.943, 19.663], [-7.56, 1.792, 19.702], [-2.704, 2.734, 19.704]]}, "structure_relaxed_in_r2scan": {"lattice_angstrom": [[-1.619, 8.415, 0.0], [-6.478, -5.61, 0.0], [0.398, -3.134, 35.542]], "species": ["Cr", "Cr", "Cr", "Cr", "Cr", "Cr", "Cr", "Cr", "Cr", "Ta", "Ta", "Ta", "Cr", "Cr", "Cr", "Ta", "Ta", "Ta", "O", "O", "O", "O", "O", "O", "O", "Zn", "Zn", "Zn", "Zn", "Zn", "O", "O", "O", "O", "O", "O", "O", "Zn", "Zn", "Zn", "Zn", "Zn", "Zn", "Zn", "O", "O", "O", "O", "O", "O", "O", "Zn", "Zn", "Zn", "Zn", "Zn", "Zn", "Zn", "O", "O", "O", "O", "O", "O", "O", "Zn", "Zn", "Zn", "Zn", "Zn", "Zn", "Zn", "O", "O", "O", "O", "O", "O", "O", "Zn", "Zn", "Zn", "Zn", "Zn", "Zn", "Zn", "O", "O", "O", "O", "O", "O", "O", "Zn", "Zn", "Zn", "Zn", "Zn", "Zn", "Zn", "O", "O", "O", "O", "O", "O", "O", "Zn", "Zn", "Zn", "Zn", "Zn", "Zn", "Zn", "Zn", "O", "O", "O", "O", "O", "O", "Zn", "Zn", "Zn", "Zn", "Zn", "Zn", "O", "O", "O", "O", "O", "O", "O", "O", "O", "O", "Ta", "Ta", "Ta", "Cr", "Cr", "Cr", "Ta", "Ta", "Ta", "Cr", "Cr", "Cr", "Cr", "Cr", "Cr", "Cr", "Cr", "Cr", "Ta", "Ta", "Ta", "Cr", "Cr", "Cr", "Ta", "Ta", "Ta", "Cr", "Cr", "Cr", "Cr", "Cr", "Cr", "Cr", "Cr", "Cr", "Ta", "Ta", "Ta", "Cr", "Cr", "Cr", "Ta", "Ta", "Ta"], "cartesian_positions_angstrom": [[-5.509, -1.148, -14.477], [-7.149, 0.693, -14.452], [-3.065, -0.672, -14.439], [-2.285, 1.681, -14.393], [-3.929, 3.519, -14.434], [-3.918, -3.059, -14.397], [-1.451, 3.984, -14.412], [-6.321, 3.034, -14.382], [-0.667, -0.19, -14.402], [-4.665, 1.132, -12.898], [-6.3, -3.47, -12.79], [-3.114, 5.839, -12.758], [-4.188, -1.685, -12.399], [-7.399, 2.104, -12.372], [-2.596, 2.877, -12.303], [-6.788, -0.674, -12.227], [-1.99, 0.227, -12.156], [-5.215, 3.872, -12.134], [-5.092, -0.227, -11.324], [-3.468, 4.387, -11.226], [-0.287, 0.656, -11.227], [-1.589, 6.16, -11.206], [-2.598, -1.45, -11.185], [-4.809, -3.175, -11.168], [-0.924, 3.334, -11.084], [-3.426, 1.7, -10.197], [-6.114, 2.07, -10.172], [-6.318, -3.492, -9.917], [-2.155, 4.779, -9.869], [-3.238, -1.868, -9.409], [-3.291, 1.904, -8.264], [-4.713, -1.046, -8.238], [-4.831, 4.841, -8.225], [-6.461, 1.841, -8.294], [-1.739, -1.014, -8.171], [-1.6, 4.66, -8.103], [-6.488, -3.781, -8.086], [-6.328, -0.051, -7.64], [-1.69, 8.28, -7.624], [-4.893, 2.938, -7.617], [-1.666, 2.76, -7.484], [-3.241, 0.078, -7.456], [-4.872, -2.839, -7.382], [-3.21, 5.617, -7.341], [-4.876, -2.814, -5.461], [-6.446, -0.002, -5.644], [-3.242, 0.031, -5.516], [-4.877, 2.826, -5.639], [-0.002, -0.03, -5.626], [-1.63, 2.796, -5.54], [-3.221, 5.6, -5.431], [-6.503, -3.795, -4.899], [-1.553, 4.673, -4.896], [-4.861, -0.92, -4.889], [-6.478, 1.86, -4.935], [-1.614, -0.91, -4.888], [-3.279, 1.909, -4.892], [-4.863, 4.653, -4.876], [-6.478, -3.74, -2.929], [-1.619, 4.675, -2.929], [-4.858, -0.935, -2.929], [-6.478, 1.87, -2.929], [-1.619, -0.935, -2.929], [-3.239, 1.87, -2.929], [-4.858, 4.675, -2.929], [-4.858, -2.805, -2.296], [-6.478, 0.0, -2.296], [-3.239, 0.0, -2.296], [-4.858, 2.805, -2.296], [0.0, 0.0, -2.296], [-1.619, 2.805, -2.296], [-3.239, 5.61, -2.296], [-4.858, -2.805, -0.316], [-6.478, 0.0, -0.316], [-3.239, 0.0, -0.316], [-4.858, 2.805, -0.316], [0.0, 0.0, -0.316], [-1.619, 2.805, -0.316], [-3.239, 5.61, -0.316], [-6.478, -3.74, 0.316], [-1.619, 4.675, 0.316], [-4.858, -0.935, 0.316], [-6.478, 1.87, 0.316], [-1.619, -0.935, 0.316], [-3.239, 1.87, 0.316], [-4.858, 4.675, 0.316], [-6.478, -3.74, 2.296], [-1.619, 4.675, 2.296], [-4.858, -0.935, 2.296], [-6.478, 1.87, 2.296], [-1.619, -0.935, 2.296], [-3.239, 1.87, 2.296], [-4.858, 4.675, 2.296], [-4.858, -2.805, 2.929], [-6.478, 0.0, 2.929], [-3.239, 0.0, 2.929], [-4.858, 2.805, 2.929], [0.0, 0.0, 2.929], [-1.619, 2.805, 2.929], [-3.239, 5.61, 2.929], [-4.89, -2.808, 4.911], [-6.475, 0.008, 4.904], [-3.252, -0.006, 4.904], [-4.847, 2.794, 4.904], [0.017, 0.025, 4.91], [-1.606, 2.775, 4.909], [-3.241, 5.609, 4.939], [-6.48, -3.741, 5.638], [-1.592, 4.64, 5.485], [-4.866, -0.943, 5.54], [-6.476, 1.876, 5.536], [-1.607, -0.893, 5.484], [-3.23, 1.862, 5.543], [-4.902, 4.662, 5.486], [-3.241, 5.612, 7.776], [-1.605, 4.641, 7.481], [-4.895, 4.666, 7.484], [-1.602, -0.901, 7.482], [-4.886, -0.94, 7.514], [-6.456, 1.885, 7.509], [-3.224, 1.837, 7.516], [-6.498, 0.008, 8.122], [-4.832, 2.804, 8.134], [-3.244, -0.03, 8.138], [-4.852, -2.774, 8.268], [-1.664, 2.79, 8.282], [-1.585, 8.38, 8.256], [-6.485, -3.743, 7.623], [-3.702, -0.435, 10.089], [-4.31, 2.531, 10.089], [-2.585, 7.181, 10.13], [-5.004, 5.294, 10.139], [-5.816, -2.196, 10.092], [-6.58, 0.524, 10.089], [-1.731, 1.571, 10.098], [-7.051, 3.237, 10.086], [-2.15, 4.143, 10.124], [-6.486, -3.799, 11.072], [-3.248, 5.542, 10.995], [-4.867, 0.871, 11.063], [-2.152, -0.054, 11.295], [-5.425, 3.665, 11.294], [-7.004, -1.019, 11.29], [-4.322, -1.92, 11.624], [-2.712, 2.743, 11.625], [-7.56, 1.808, 11.617], [-6.746, -2.409, 13.309], [-5.143, -4.277, 13.314], [-1.08, 0.888, 13.312], [-4.311, 4.634, 13.294], [-3.521, 0.399, 13.311], [-1.884, -1.483, 13.292], [-1.914, 5.08, 13.292], [-5.127, 2.269, 13.308], [-5.943, -0.047, 13.309], [-4.323, -1.937, 14.73], [-7.565, 1.799, 14.733], [-2.709, 2.739, 14.738], [-7.019, -1.002, 15.218], [-2.165, -0.07, 15.222], [-5.399, 3.672, 15.219], [-6.484, -3.812, 15.702], [-3.239, 5.539, 15.709], [-4.863, 0.865, 15.714], [-5.648, -1.477, 17.204], [-0.783, -0.544, 17.215], [-4.026, 3.2, 17.218], [-3.259, -1.016, 17.207], [-6.501, 2.714, 17.213], [-1.644, 3.65, 17.214], [-4.049, -3.312, 17.195], [-7.29, 0.428, 17.212], [-2.439, 1.367, 17.211], [-6.474, -3.807, 18.683], [-3.226, 5.544, 18.71], [-4.86, 0.872, 18.715], [-7.014, -1.008, 19.196], [-2.15, -0.065, 19.189], [-5.384, 3.663, 19.188], [-4.313, -1.937, 19.644], [-7.553, 1.801, 19.693], [-2.696, 2.726, 19.71]]}}], "notes_on_the_results": {"notes": ["in cell 1 the two interfaces together hold much more O than the semiconductor's formula gives, as the search could add and remove atoms; a real contact with less O to draw on could have another barrier", "at electron barriers under 0.37 eV the Fermi level is inside r²SCAN's own conduction band, whose electrons may hold the barrier up", "a negative interface energy may mean that the two crystals gain by reacting, or may come from where a free chemical potential was put in its range. The barrier is that of the arrangements found, and another search could give a different one", "the search could add or remove atoms at the chemical potentials given, as if from a reservoir, and the interface energy includes what that gained; had the two crystals been their only source, with pure elements left over, the same cells would give 0.26 J/m², or less if those elements reacted in turn"]}, "run_times": ["structure search with the learned potential PET-MAD (182 atoms): 1,195 s on 16 vCPUs (AMD EPYC).", "r²SCAN relaxation in our DFT code (182 atoms): 203 s on 16 vCPUs (AMD EPYC).", "r²SCAN single point in our DFT code (182 atoms): 1,418 s on 16 vCPUs (AMD EPYC)."]}